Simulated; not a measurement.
{"film": "HfSi", "face": "HfSi(210)", "precursor": "HfBr4", "co_reactants": ["SiH3Cl"], "about": "A calculated cycle of thermal atomic layer deposition (ALD), in growth on one face of the film itself, so it says nothing of nucleation on another material. Its values are calculated, and use a measurement only where they say so. The precursor and the process may never have been tried, and volatility wasn't calculated. * marks an adsorbed species, (g) a gas and (s) a solid. Formulas show which atoms are joined, and no multiple bonds.", "caveat": "In rev-vdW-DF2's tests of this slab with Cl, CO and an adatom, a finer k-mesh than the energies' moved an energy of adsorption by up to 0.004 eV (0.2%), a wider cell (where the site was the same) by 0.009 eV (0.5%), and more held layers by 0.07 eV (4.1%), where the percentages are of those energies' mean size.", "series": ["Thermal ALD on HfSi(210) with SiH3Cl, in which the metal's precursor changes", "Thermal ALD on HfSi(210) from HfBr4, in which the co-reactant changes", "Thermal ALD from HfBr4 and SiH3Cl, in which the film or its face changes"], "conditions": "HfBr4 at 10 Pa for 2 s, then SiH3Cl at 100 Pa for 10 s, each followed by 5 s in vacuum.", "method": {"slab": "The slab was cut from the crystal at rev-vdW-DF2's lattice (a = 6.878, b = 3.778, c = 5.234 Å), and is 6.0 Å thick, with its lowest 42% of atoms held and Si outermost. In rev-vdW-DF2 it had the lowest surface energy of 39 endings of 9 low-index faces that aren't polar, each in its smallest cell, at chemical potentials midway between those of the film's equilibria with its two neighbouring solids.", "dft": "Plane-wave PAW DFT in our DFT code. Each adsorbed fragment and each step was calculated alone on a slab about 11 to 14 Å wide. Learned potentials proposed poses and paths, and rev-vdW-DF2 gave the structures and the adsorbates' harmonic vibrations. r²SCAN+rVV10, optB88-vdW and RPBE are single points on those. optB88-vdW is close kin to rev-vdW-DF2, so their agreement shows little. RPBE has no dispersion, and can leave a molecule unbound on those structures, which acts as a false barrier to its landing, so its kinetics means little for bulky precursors.", "network": "The steps were listed by rule: the loss of each ligand, the scissions of small fragments, chosen transfers of H and of ligands, and the ways to volatile products. A step outside that list may be faster. A metal complex or silane that any of our cycles doses is taken only in the pose in which it lands, even where a step makes it on the face. Some have a form that is lower by 0.2 to about 2 eV, so such a step can be far too slow.", "rates": "Harmonic transition-state theory, on the adsorbates' own modes less a saddle's lowest, with those under 50 cm⁻¹ raised to that, and ideal gases with their full entropy. There's no tunnelling, and equivalent paths count once. Diffusion and a molecule's landing in its adsorbed state are assumed to have no barrier. An atom joins or leaves a solid, with no barrier, as a bare adatom. On a flat face a lone one usually lies well above the solid, so the last ligand may leave more easily at a real step or island. A metal atom can also do so with one of the face's O, as at a kink, and in a further run with one halogen. Either can give etching, which may or may not be real. Where DFT's layers of a compound film's own elements, or of Al or Zn, gather into islands, atoms also pass straight between those and the solids, which can speed etching as well as growth, though a step's values are a lone adatom's. Other atoms first have to leave theirs.", "simulation": "Our own mean-field rate equations, with 15 sites a nm² and nothing fitted to measurements, ran from the clean face for up to 100 cycles. Residues can go on building up for thousands, so even a growth that isn't marked as still changing may later fall, or stop. By-products never return, one with a metal, Si or B but no C or H leaves no faster than its vapour pressure in that functional allows (where it isn't also a reactant, and the calculated solids and 100 Pa of O2 can make it up; RPBE's is often many powers of ten above the others', and can give false etching), and the face keeps its structure. In a cycle, residues stay on top and block the face, and a solid that their chemical potentials favour is only noted. The precursor was also run by itself, on the steps that all its cycles on this face share, and once more with its metal's carbides, nitrides, oxides and phosphides free to grow and one atomic layer of the film within reach. Any carbon of its own can also become graphite, with no barrier, in a third such run, and in no other. In those three its own O, and its N except on a nitride, are crowded as its other fragments are. No other solid has a surface of its own, so the model can miss the growth of an oxide that ends a real window. The cycles ended sooner only where they repeated exactly, or were very slow to integrate. Any others are marked as still changing if their deposit varied by over 5% plus 0.005 atoms a nm² in the last 30, unless they swing. A swing's mean can depend on the time steps. The metal and each calculated compound of the film's two elements can grow, with no barrier to nucleation or to mixing, though a bare metal atom reaches a compound only through its pure solid, and one atomic layer of the earlier film can react in each cycle, or in the whole of a reactant's run by itself. Many windows rest on that depth. Si or B that nothing takes up stays adsorbed, so its dose limits itself by assumption. Bare foreign adatoms that are under 1e-20 a site name no solid, unless the face also holds islands of them, or bare carbon chains.", "crowding": "A fragment's binding weakens as in DFT's layers of it, or of one with the same two or more atoms other than H, and steeply beyond the densest, which a small cell can make too sharp for a large ligand. Any other, and NH3, is raised by the layer's spreading pressure times its van der Waals footprint, and if it's volatile by at most its binding. Any attraction in DFT's layers is left out, unless single atoms gather into islands. A gas with a calculated vapour pressure counts as volatile above 1e-4 Pa, a sharp switch that can itself start or stop the growth. Only this cycle's own layers lend their curves, so another cycle on this face may crowd the same fragment differently. A molecule that may lie on top of the layer takes almost no room, so one that evaporates slowly can pile up past a layer. A metal complex's saddle is raised as its reactants are, and any other by the mean of its two sides. There are no hydrogen bonds between unlike species, so NH3 and H2O are hindered too much. In 5678 of our rev-vdW-DF2 calculations of a fragment or a saddle in a layer of another, made after this rule was chosen, the mean rise was 0.52 eV, and 0.80 eV by this rule, whose mean error was 0.50 eV (77% of the rises' mean size). 40% of those layers were of O, CO, Cl or F, and 75% on pure metals. A full layer can jam, since a step's products need their whole size in it, which can give a false lack of growth. Growth can be very sensitive to those sizes: making one residue 7% smaller cut one cycle's a hundredfold, and giving fragments that differ only in H their own sizes, in place of one, moved some onsets by over 200 K, in several functionals alike. The model also assumes that H crowds only H, that bare metal atoms crowd only each other, that a co-reactant's own O, N, halogen, Si, B, Al or Zn species crowd only each other (but for O beside a halide or oxide precursor), and that all the rest crowd each other. In DFT's layers those groups do crowd each other. The assumption stands in for a real layer's defects and for reactions on top of it, so the groups' amounts can add up to more than a real face holds. One further run has a single group."}, "checks_against_measurements": ["This model missed our pass mark against published processes (70% of each outcome right, and temperatures within 50 K, better than guessing their median and 75% in order). So did an earlier version, whose cases guided its changes. It ran at its own doses, on flat faces, and is fitted to no case, but wasn't built blind to any. Growth counted, self-limited or not, at any temperature that the paper tried, unless one foreign solid stayed favoured. The figures are rev-vdW-DF2's. Its new cases are too few for a pass. Of 6 processes that grew the metal, it grew it in 3, but all of those are just old cases with one more dose. In 6 that grew an oxide or a nitride, it grew no metal, but nothing else either. For 7 precursors, its temperatures of decomposition were a mean 219 K from the published ones (42% of the absolute temperature; +162 K with its sign), or 120 K (23%; +40 K) if their carbon can become graphite, against 85 K for guessing their median. Many of the published ones are only upper bounds, and one is disputed. On the old cases, which are no test of the changes, it grew the metal in 19 of the 24 that did (RPBE in 4, and rev-vdW-DF2 in 2 if every adsorbate crowds every other), and wrongly in 3 of the 11 that didn't. It was off by 78 K (16%; +58 K) in 18 lowest reported temperatures of growth, against 47 K for guessing, and by 267 K (50%; +255 K) in 8 of decomposition, or 126 K (24%; +37 K) with graphite, against 86 K. Temperatures outside 50 to 650 °C count as those ends, and without graphite 9 of the 15 precursors didn't decompose below 650 °C. Most of the processes that grew the metal burn the ligands of Ru, Rh or Ir, and none confirms the model's growth from a chloride, or of a silicide or an aluminide.", "The model also missed our pass mark on published processes for Co, Cu, Ni, Pt, W and four nitrides, with no silicide or aluminide among them. They were listed beforehand, but the model was then changed after runs on closely related cycles, and a few weren't calculated. In rev-vdW-DF2 it grew the metal in 13 of 15 that did (7 if every adsorbate crowds every other, and 4 in RPBE), though two of those were only a Cu precursor's own decomposition. The count stayed at 13 until more of nitrogen's steps were added, which made it 14, but that came after these results had been seen, so the gain is no test. It grew the metal in just 2 of 12 more that had been set aside as poorer tests. It grew a conducting nitride in 2 of 10 that did, and only from 450 °C. Of 28 that gave an oxide, another nitride or nothing, it wrongly grew the conductor in 11 (4 with that crowding), and nothing in 14. With O₂ or O₃ as the only co-reactant, all 12 processes of Co, Cu, Ni and W really gave oxides, but it gave the metal in 7. It was off by a mean 122 K (23% of the absolute temperature; +89 K with its sign) in 11 lowest reported temperatures of growth, most of all on the nitrides, against 79 K for guessing their median. In 11 temperatures of decomposition, many only bounds and none on Cu or Ni, it was off by 264 K (51%; +264 K), or 135 K (26%; +84 K) with graphite, against 66 K. Those figures count as 650 °C the 2 that didn't grow below that, and the 7 that didn't decompose (1 with graphite).", "Against the tabulated enthalpies of 26 whole reactions of 12 precursors (halides, carbonyls and RuO₄), for each molecule of precursor, the mean absolute error was 1.57 eV (47% of the mean size) in rev-vdW-DF2, 1.59 (47%) in r²SCAN+rVV10, 1.94 (57%) in optB88-vdW and 1.76 (52%) in RPBE. Every one was too far uphill in every method, so the methods' spread doesn't show this error. VASP repeated three of them in all but RPBE, and was a further 0.05 to 0.36 eV uphill (2% to 13% of the error). In rev-vdW-DF2, 93 differences between them of over 0.3 eV (5.1 on average) were 15% off, and 95% had the right sign. So rev-vdW-DF2 missed our pass mark (0.5 eV and 15%). For 3 that burn two precursors' ligands, the mean absolute error was 5.53 eV (8.9% of the mean size) in rev-vdW-DF2, 4.46 (7.1%) in r²SCAN+rVV10, 5.67 (9.1%) in optB88-vdW and 4.88 (7.8%) in RPBE. So rev-vdW-DF2 missed our pass mark (the same).", "Against 15 barriers of small molecules on Ru, Rh, Ir and NiAl, derived from measurements (three are those of functionals that match molecular beams, one of them RPBE), the mean absolute error was 0.41 eV (46% of the mean size) in rev-vdW-DF2, 0.50 (55%) in r²SCAN+rVV10, 0.35 (39%) in optB88-vdW and 0.16 (18%) in RPBE. On average rev-vdW-DF2 put the 7 from the gas 0.56 eV (77%) too low, the 5 splittings on the surface 0.29 eV (31%) too low and the 3 recombinations 0.28 eV (22%) too high. In rev-vdW-DF2, 29 differences between them of over 0.2 eV (0.87 on average) were 58% off, and 86% had the right sign. So rev-vdW-DF2 missed our pass mark (0.2 eV and 25%, with differences under 50% off and 85% right in sign). RPBE met it. Trends between faces are barely tested. No measured case had a halogen, a precursor or a large ligand, or was on Mo or a silicide.", "Against 9 binding energies of H, O and small molecules on Ru, Rh and Ir, derived from measurements, the mean absolute error was 0.33 eV (29% of the mean size) in rev-vdW-DF2, 0.49 (43%) in r²SCAN+rVV10, 0.33 (29%) in optB88-vdW and 0.29 (25%) in RPBE. In rev-vdW-DF2, all of them were too strong. RPBE's error is mostly that of NH₃ and two alkanes, which it binds too weakly or not at all. In rev-vdW-DF2, 7 differences between them of over 0.2 eV (0.61 on average) were 25% off, and 100% had the right sign. So rev-vdW-DF2 missed our pass mark (0.2 eV and 25%, with differences under 50% off and 85% right in sign). Trends between faces are barely tested. No measured case had a halogen, a precursor or a large ligand, or was on Mo or a compound."], "this_network": {"fragments": 48, "steps": {"with a saddle": 60, "with no saddle on their lowest proposed path": 1, "with an estimated top": 2, "dropped, since a fragment of theirs falls apart by itself": 3, "left out for want of a value": 2}, "layers": 8, "left_out": ["SiBr* + H* → HBr* + Si*", "SiCl* + H* → HCl* + Si*"]}, "how_steps_are_given": "Each functional's list is the reaction energy and the barrier (electronic, in eV), and log10 of the rate constant per second at 200, 300 and 400 °C. All are for the bare face, and count from reactants that lie apart, so crowding changes them. A rate is the constant times each reactant's coverage, and a landing's is for one site at its dose's pressure. The bonds and the prefactor are rev-vdW-DF2's, and the prefactor goes with the electronic barrier at 300 °C. The lists of fastest steps rank only scissions, chosen transfers and desorption, and not additions or most other reverse steps, which may be faster.", "cycle": {"simulation": "rev-vdW-DF2's at 400 °C", "outcome": "no growth of HfSi", "route": "A closed route for one unit of film, which doesn't run at any useful rate. It's pieced together from the commonest steps in any of that simulation's cycles, with a preference for taking up a co-reactant and for ordinary by-products.", "net": {"reaction": "HfBr4(g) + 3/2 SiH3Cl(g) → HfSi(s) + 1/2 SiHCl3(g) + 4 HBr(g)", "electronic energy, and free energy at 200, 300 and 400 °C with each gas at 1 bar, in eV": {"rev-vdW-DF2": [3.62, 2.45, 2.22, 2.01], "r²SCAN+rVV10": [3.83, 2.66, 2.44, 2.22], "optB88-vdW": [4.09, 2.92, 2.7, 2.48], "RPBE": [3.9, 2.73, 2.5, 2.28]}, "agreement": "The functionals agree on the sign at 300 °C, where they differ by up to 0.48 eV, or 19% of its mean size."}, "doses": [{"dose": "HfBr4", "sum": "HfBr4(g) → HfBr3* + Br*", "steps": [{"step": "HfBr4(g) → HfBr4*", "rev-vdW-DF2": [-2.81, 0.0, 3.6, 3.5, 3.5], "r²SCAN+rVV10": [-2.97, 0.0, 3.6, 3.5, 3.5], "optB88-vdW": [-2.81, 0.0, 3.6, 3.5, 3.5], "RPBE": [-1.13, 0.0, 3.6, 3.5, 3.5]}, {"step": "HfBr4* → HfBr3* + Br*", "rev-vdW-DF2": [-0.04, 0.38, 8.6, 9.3, 9.8], "r²SCAN+rVV10": [-0.04, 0.45, 7.9, 8.7, 9.3], "optB88-vdW": [-0.05, 0.41, 8.3, 9.1, 9.6], "RPBE": [-0.16, 0.53, 7.0, 8.0, 8.7], "bonds_at_the_saddle": "Hf–Br 3.53 Å", "log10_prefactor": 12.7}]}, {"dose": "SiH3Cl", "sum": "HfBr3* + 3/2 SiH3Cl(g) + Br* → HfSi(s) + 1/2 SiHCl3(g) + 4 HBr(g)", "steps": [{"step": "HfBr3* → HfBr2* + Br*", "rev-vdW-DF2": [0.52, 0.6, 6.0, 7.1, 7.9], "r²SCAN+rVV10": [0.62, 0.71, 4.9, 6.2, 7.1], "optB88-vdW": [0.5, 0.62, 5.8, 6.9, 7.8], "RPBE": [0.38, 0.65, 5.5, 6.7, 7.6], "bonds_at_the_saddle": "Hf–Br 3.74 Å", "log10_prefactor": 12.4}, {"step": "SiH3Cl(g) → SiH3Cl*", "times": "3/2", "rev-vdW-DF2": [-1.59, 0.0, 5.0, 5.0, 4.9], "r²SCAN+rVV10": [-1.66, 0.0, 5.0, 5.0, 4.9], "optB88-vdW": [-1.49, 0.0, 5.0, 5.0, 4.9], "RPBE": [-0.69, 0.0, 5.0, 5.0, 4.9]}, {"step": "HfBr2* → HfBr* + Br*", "rev-vdW-DF2": [1.03, 1.07, 1.2, 3.2, 4.6], "r²SCAN+rVV10": [1.19, 1.24, -0.5, 1.7, 3.4], "optB88-vdW": [1.0, 1.08, 1.1, 3.1, 4.5], "RPBE": [0.98, 1.18, 0.1, 2.3, 3.8], "bonds_at_the_saddle": "Hf–Br 3.52 Å", "log10_prefactor": 12.6}, {"step": "SiH3Cl* → SiH2Cl* + H*", "times": "3/2", "rev-vdW-DF2": [0.01, 0.27, 11.1, 11.6, 11.9], "r²SCAN+rVV10": [0.07, 0.31, 10.7, 11.2, 11.6], "optB88-vdW": [0.0, 0.24, 11.5, 11.9, 12.1], "RPBE": [0.05, 0.23, 11.5, 11.9, 12.2], "bonds_at_the_saddle": "Si–H 2.04 Å", "log10_prefactor": 13.9}, {"step": "SiH2Cl* → SiHCl* + H*", "times": "3/2", "rev-vdW-DF2": [0.04, 0.31, 10.2, 10.8, 11.1], "r²SCAN+rVV10": [0.04, 0.3, 10.4, 10.9, 11.2], "optB88-vdW": [0.07, 0.37, 9.6, 10.2, 10.7], "RPBE": [0.07, 0.32, 10.2, 10.7, 11.1], "bonds_at_the_saddle": "Si–H 2.02 Å", "log10_prefactor": 13.5}, {"step": "SiHCl* → SiCl* + H*", "times": "3/2", "rev-vdW-DF2": [0.19, 0.45, 9.0, 9.8, 10.3], "r²SCAN+rVV10": [0.3, 0.59, 7.6, 8.6, 9.3], "optB88-vdW": [0.22, 0.48, 8.7, 9.5, 10.0], "RPBE": [0.3, 0.53, 8.2, 9.0, 9.7], "bonds_at_the_saddle": "Si–H 2.13 Å", "log10_prefactor": 13.7}, {"step": "SiCl* → Cl* + Si*", "rev-vdW-DF2": [-0.46, 0.15, 11.3, 11.6, 11.8], "r²SCAN+rVV10": [-0.58, 0.17, 11.1, 11.4, 11.6], "optB88-vdW": [-0.44, 0.18, 11.0, 11.3, 11.5], "RPBE": [-0.55, 0.18, 10.9, 11.3, 11.5], "bonds_at_the_saddle": "Si–Cl 2.59 Å", "log10_prefactor": 12.9}, {"step": "SiCl* + Cl* → SiCl2*", "times": "1/2", "rev-vdW-DF2": [0.29, 0.39, 8.6, 9.3, 9.8], "r²SCAN+rVV10": [0.3, 0.48, 7.7, 8.5, 9.2], "optB88-vdW": [0.36, 0.42, 8.2, 9.0, 9.5], "RPBE": [0.42, 0.53, 7.1, 8.1, 8.8], "bonds_at_the_saddle": "Si–Cl 2.88 Å", "log10_prefactor": 12.7}, {"step": "SiCl2* + Cl* → SiCl3*", "times": "1/2", "rev-vdW-DF2": [0.35, 0.43, 7.8, 8.6, 9.2], "r²SCAN+rVV10": [0.3, 0.42, 7.9, 8.7, 9.2], "optB88-vdW": [0.35, 0.42, 7.9, 8.7, 9.2], "RPBE": [0.27, 0.33, 8.8, 9.4, 9.9], "bonds_at_the_saddle": "Si–Cl 2.87 Å", "log10_prefactor": 12.4}, {"step": "SiCl3* + H* → SiHCl3*", "times": "1/2", "rev-vdW-DF2": [0.38, 0.38, 8.3, 9.0, 9.5], "r²SCAN+rVV10": [0.31, 0.33, 8.8, 9.4, 9.8], "optB88-vdW": [0.41, 0.42, 7.9, 8.6, 9.2], "RPBE": [0.37, 0.38, 8.4, 9.0, 9.5], "bonds_at_the_saddle": "Si–H 1.78 Å", "log10_prefactor": 12.3}, {"step": "SiHCl3* → SiHCl3(g)", "times": "1/2", "rev-vdW-DF2": [1.71, 1.71, -1.2, 1.9, 4.0], "r²SCAN+rVV10": [1.72, 1.72, -1.2, 1.8, 4.0], "optB88-vdW": [1.68, 1.68, -0.9, 2.1, 4.2], "RPBE": [0.52, 0.52, 11.5, 12.4, 12.9], "log10_prefactor": 16.9}, {"step": "HfBr* → Hf* + Br*", "rev-vdW-DF2": [0.97, 0.98, 2.0, 3.8, 5.1], "r²SCAN+rVV10": [1.15, 1.15, 0.3, 2.4, 3.9], "optB88-vdW": [0.94, 0.98, 2.0, 3.8, 5.1], "RPBE": [0.96, 1.07, 1.1, 3.1, 4.5], "bonds_at_the_saddle": "Hf–Br 4.04 Å", "log10_prefactor": 12.4}, {"step": "Br* + H* → HBr*", "times": "4", "rev-vdW-DF2": [1.46, 1.49, -2.3, 0.5, 2.5], "r²SCAN+rVV10": [1.53, 1.55, -3.0, -0.1, 2.0], "optB88-vdW": [1.51, 1.54, -2.9, 0.0, 2.1], "RPBE": [1.39, 1.41, -1.5, 1.1, 3.0], "bonds_at_the_saddle": "Br–H 1.46 Å", "log10_prefactor": 13.6}, {"step": "HBr* → HBr(g)", "times": "4", "rev-vdW-DF2": [0.6, 0.6, 8.8, 9.8, 10.4], "r²SCAN+rVV10": [0.65, 0.65, 8.3, 9.4, 10.1], "optB88-vdW": [0.62, 0.62, 8.6, 9.6, 10.3], "RPBE": [0.18, 0.18, 13.0, 13.1, 13.1], "log10_prefactor": 15.1}, {"step": "Hf* → Hf(s)", "reaction_energy_eV": {"rev-vdW-DF2": -1.46, "r²SCAN+rVV10": -1.71, "optB88-vdW": -1.49, "RPBE": -1.51}}, {"step": "1/2 Hf(s) + Si* → 1/2 HfSi2(s)", "times": "2", "reaction_energy_eV": {"rev-vdW-DF2": -0.97, "r²SCAN+rVV10": -1.07, "optB88-vdW": -0.96, "RPBE": -0.96}}, {"step": "HfSi2(s) → HfSi(s) + Si*", "reaction_energy_eV": {"rev-vdW-DF2": 0.21, "r²SCAN+rVV10": 0.19, "optB88-vdW": 0.21, "RPBE": 0.19}}]}]}, "competing_reactions": {"fastest_steps_of_each_reactant_and_ligand": {"HfBr4*": [{"step": "HfBr4* → HfBr3* + Br*", "values": "as above"}, {"step": "HfBr4* + Si* → HfBr3* + SiBr*", "rev-vdW-DF2": [0.38, 1.0, 2.7], "r²SCAN+rVV10": [0.49, 1.42, -2.7, 0.0, 1.8], "optB88-vdW": [0.35, 1.33, -1.7, 0.8, 2.5], "RPBE": [0.34, 1.34, -1.8, 0.7, 2.4], "bonds_at_the_saddle": "Hf–Br 3.77 Å, Br–Si 2.33 Å", "log10_prefactor": 12.5}, {"step": "HfBr4* + SiH3* → HfBr3* + SiH3Br*", "rev-vdW-DF2": [0.3, -1.8, 0.8, 2.7], "r²SCAN+rVV10": [0.33, 1.44, -2.3, 0.4, 2.3], "optB88-vdW": [0.34, 1.35, 3.0], "RPBE": [0.27, 1.27, -0.5, 1.9, 3.6], "bonds_at_the_saddle": "Hf–Br 5.23 Å, Br–Si 2.42 Å", "log10_prefactor": 13.1}, {"step": "HfBr4* → HfBr4(g)", "rev-vdW-DF2": [2.81, 2.81, -11.3, -6.2, -2.8], "r²SCAN+rVV10": [2.97, 2.97, -13.0, -7.7, -4.0], "optB88-vdW": [2.81, 2.81, -11.3, -6.3, -2.8], "RPBE": [1.13, 1.13, 6.6, 8.5, 9.8], "log10_prefactor": 18.4}], "SiH3Cl*": [{"step": "SiH3Cl* → SiH3* + Cl*", "rev-vdW-DF2": [-0.42, 0.02, 12.5, 12.5, 12.6], "r²SCAN+rVV10": [-0.46, 0.03, 12.4, 12.4, 12.5], "optB88-vdW": [-0.48, 0.02, 12.5, 12.6, 12.6], "RPBE": [-0.52, 0.03, 12.4, 12.5, 12.5], "bonds_at_the_saddle": "Si–Cl 2.56 Å", "log10_prefactor": 12.7}, {"step": "SiH3Cl* → SiH2Cl* + H*", "values": "as above"}, {"step": "SiH3Cl* → SiH3Cl(g)", "rev-vdW-DF2": [1.59, 1.59, 0.4, 3.3, 5.2], "r²SCAN+rVV10": [1.66, 1.66, -0.4, 2.6, 4.7], "optB88-vdW": [1.49, 1.49, 4.1, 5.9], "RPBE": [0.69, 0.69, 10.0, 11.2, 12.0], "log10_prefactor": 17.2}]}, "the_precursor_alone": {"about": "One dose and purge of the precursor on the clean face at 400 °C, in rev-vdW-DF2's simulation.", "left_on_each_nm2": {"Si*": 0.06}, "one_of_its_routes": "HfBr4(g) → HfBr3* + Br*", "steps": [{"step": "HfBr4(g) → HfBr4*", "values": "as above"}, {"step": "HfBr4* → HfBr3* + Br*", "values": "as above"}]}, "by_thermodynamics": {"about": "Each reactant's most favourable overall reaction by itself or with the film, whatever its rate, among the calculated solids and this network's gases, by rev-vdW-DF2's free energy at 300 °C.", "HfBr4": "none", "SiH3Cl": {"reaction": "3/2 HfSi(s) + SiH3Cl(g) → 5/4 HfSi2(s) + 1/4 HfCl4(g) + 3/2 H2(g)", "electronic energy, and free energy at 200, 300 and 400 °C with each gas at 1 bar, in eV": {"rev-vdW-DF2": [-0.55, -0.94, -1.0, -1.08], "r²SCAN+rVV10": [-0.42, -0.8, -0.87, -0.94], "optB88-vdW": [-0.47, -0.85, -0.91, -0.99], "RPBE": [-0.34, -0.72, -0.79, -0.86]}, "agreement": "The functionals agree on the sign at 300 °C, where they differ by up to 0.21 eV, or 24% of its mean size."}}, "decomposition_in_the_gas": {"method": "Single points in Gaussian bases in our DFT code, on PBE0-D3(BJ) structures, for the single steps that a search with the learned potential OrbMol-v2 found likeliest. Saddles have transition-state theory's rates, and bonds that break without one a ceiling, from rejoining at every collision. The rates are for 10 Pa of the vapour in 100 Pa of N2, and are forward ones alone, so less is lost where the products rejoin. Surfaces, chains and routes of several steps aren't counted, and can be far faster. Against 5 measured rates of silanes' and aluminium alkyls' eliminations at high pressure, the rates were off by a mean factor of 18.1 in ωB97M-V, 19.8 in PBE0-D3(BJ) and 86.0 in r²SCAN-D4. As free-energy barriers, in ωB97M-V, 8 differences between them of over 0.2 eV (0.68 on average) were 29% off, and 100% had the right sign. So ωB97M-V missed our pass mark (tenfold, with differences under 50% off and 85% right in sign). No transition metal's rate was checked, nor the slowing at low pressure. These rates aren't in the simulation.", "HfBr4": {"fastest_at_400_°C": "HfBr4 → HfBr3 + Br", "log10 of a ceiling on the calculated channels' forward rate per second at 200, 300 and 400 °C": {"ωB97M-V": [-29.3, -21.4, -16.1], "PBE0-D3(BJ)": [-30.2, -22.1, -16.7], "r²SCAN-D4": [-30.7, -22.6, -17.0], "ωB97M(2)": [-30.9, -22.7, -17.1], "CCSD(T)": [-30.8, -22.6, -17.1]}}, "SiH3Cl": {"fastest_at_400_°C": "SiH3Cl → SiHCl + H2", "log10 of the calculated channels' forward rate per second at 200, 300 and 400 °C": {"ωB97M-V": [-16.1, -11.2, -7.7], "PBE0-D3(BJ)": [-14.9, -10.2, -6.9], "r²SCAN-D4": [-14.4, -9.8, -6.6], "ωB97M(2)": [-17.2, -12.1, -8.5], "CCSD(T)": [-16.5, -11.5, -8.0]}}}}, "simulated_growth": {"about": "Simulated every 25 °C. Growth is the metal's atoms a nm² in the last cycle, and counts from 0.15. It's unlimited, as in chemical vapour deposition, if it's over 30 or if a dose of the precursor by itself still deposits over a quarter as much after 200 to 1,900 s of it, on the shared steps, which lack any traps or routes that this cycle's add. That deposit may then still be changing, by tenfold or more. What one reactant deposits otherwise is named at about that share, and etching is a net loss of the metal. Such rates assume an endless supply of gas. Self-limited growth needn't be saturated, since the cycle may clear the residues that stop a reactant by itself. A window is where growth is self-limited, the metal's share of the deposit is within 9 at.% of the film's, the precursor doesn't go on depositing with its residues, and no foreign solid is named. One is named only if it's favoured at the end of every dose (in unlimited growth, of the precursor's), among the elements and the incomplete set of compounds, nearly all binary, that were calculated. The face also has to hold over one atom a nm² of each of its foreign elements, even if only in whole ligands, so a solid may be favoured within a window too. Of several, the one that gains most for each of its atoms is named, though another may be more stable. Where the cycles swing, and no solid passes that test in all of them, one that passes it in over half of them is named. All four functionals put every checked deposition from a halide, a carbonyl or RuO4 too far uphill, by about half of its enthalpy's mean size, so a lack of growth, or etching, may be false even where they agree.", "rev-vdW-DF2": {"outcomes": {"50 to 650 °C": "no growth of HfSi"}, "°C": [100, 150, 200, 250, 300, 350, 400], "Hf in a cycle": [0, 0, 0, 0, 0, 0, 0], "Si in a cycle": [0, 0, 0, 0, 0, 0, 0], "Hf from the precursor alone": [0, 0, 0, 0, 0, 0, 0], "still_changing_in_the_last_cycle": "625 °C", "at_400_°C_where_the_cycles_give_no_growth": {"left_on_each_nm2": {"Si*": 18, "Br*": 1.2, "HfBr3*": 1.2}, "most_limiting_step": "HfBr* → Hf* + Br*, in the dose and purge of SiH3Cl. Its barrier on the bare face is 0.98 eV. Made ten times faster both ways, it raises the growth a few cycles later from 0.00013 to 0.0012, the most of 13 tried that pile up no residue. Over the last 20 of 200 more cycles the mean growth is 0.00061 with that haste, and 0.00011 without. It makes a bare adatom, which real growth may not need."}}, "r²SCAN+rVV10": {"outcomes": {"50 to 650 °C": "no growth of HfSi"}, "°C": [100, 150, 200, 250, 300, 350, 400], "Hf in a cycle": [0, 0, 0, 0, 0, 0, 0], "Si in a cycle": [0, 0, 0, 0, 0, 0, 0], "Hf from the precursor alone": [0, 0, 0, 0, 0, 0, 0], "at_400_°C_where_the_cycles_give_no_growth": {"left_on_each_nm2": {"Si*": 17, "HfBr4*": 0.088}, "most_limiting_step": "The face is still slowly filling with Br, of which the doses remove less than they bring."}}, "optB88-vdW": {"outcomes": {"50 to 650 °C": "no growth of HfSi"}, "°C": [100, 150, 200, 250, 300, 350, 400], "Hf in a cycle": [0, 0, 0, 0, 0, 0, 0], "Si in a cycle": [0, 0, 0, 0, 0, 0, 0], "Hf from the precursor alone": [0, 0, 0, 0, 0, 0, 0], "at_400_°C_where_the_cycles_give_no_growth": {"left_on_each_nm2": {"Si*": 17, "HfBr3*": 1.2}, "most_limiting_step": "HfBr* → Hf* + Br*, in the dose and purge of SiH3Cl. Its barrier on the bare face is 0.98 eV. Made ten times faster both ways, it raises the growth a few cycles later from 0.00023 to 0.0021, the most of 12 tried that pile up no residue. Over the last 20 of 200 more cycles the mean growth is 0.00082 with that haste, and 0.00019 without. It makes a bare adatom, which real growth may not need."}}, "RPBE": {"outcomes": {"50 to 650 °C": "no growth of HfSi"}, "°C": [100, 150, 200, 250, 300, 350, 400], "Hf in a cycle": [0, 0, 0, 0, 0, 0, 0], "Si in a cycle": [0, 0, 0, 0, 0, 0, 0], "Hf from the precursor alone": [0, 0, 0, 0, 0, 0, 0], "where_the_layer_swings_from_cycle_to_cycle_so_that_the_last_ones'_mean_is_given": "550 °C", "at_400_°C_where_the_cycles_give_no_growth": {"left_on_each_nm2": {"Si*": 15, "Br*": 0.91}, "most_limiting_step": "The face is still slowly filling with Br, of which the doses remove less than they bring."}}, "rev-vdW-DF2, if every adsorbate crowds every other": {"50 to 650 °C": "no growth of HfSi"}, "rev-vdW-DF2, if a metal atom can join or leave the film with one halogen, as at a kink": {"50 to 500 °C": "no growth of HfSi", "525 to 650 °C": "self-limited growth, off the film's composition"}}, "one_simulated_cycle": {"about": "Cycle 100 of rev-vdW-DF2's simulation at 400 °C, on each nm². Only the largest amounts are given.", "doses": [{"dose": "HfBr4", "gases_given_off_less_taken_up": {"HfBr4(g)": -0.14}, "left_after_its_purge": {"Si*": 18}, "change_in_solids": {}}, {"dose": "SiH3Cl", "gases_given_off_less_taken_up": {"HfBr4(g)": 0.14, "H2(g)": 0.023, "SiH3Cl(g)": -0.015, "SiCl2(g)": 0.0073}, "left_after_its_purge": {"Si*": 18, "Br*": 1.2, "HfBr3*": 1.2}, "change_in_solids": {}}], "atoms_still_piling_up_in_each_cycle": {"Si": 0.0079}}, "simulated_window_up_to_400_°C": {"rev-vdW-DF2": "none", "r²SCAN+rVV10": "none", "optB88-vdW": "none", "RPBE": "none", "agreement": "No functional has one.", "rev-vdW-DF2, if every adsorbate crowds every other": "none", "rev-vdW-DF2, if the steps whose tops weren't found have no barrier": "none", "rev-vdW-DF2, if a metal atom can join or leave the film with one halogen, as at a kink": "none"}}